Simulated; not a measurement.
{"formula": "TlBa2Cu2CmO7", "space_group": "Pmm2", "property": "orbital make-up of the electronic states", "method": {"name": "r²SCAN+U (U = 3 eV on Cu), with Löwdin's projections of the states", "program": "our DFT code", "known_error": "In our tests on eleven compounds of Cr to Ni, VASP's U, which acts on other orbitals than our DFT code's, gave the d states 1 to 9 points more of the valence edge, in one made the lowest empty state another band's, and moved the d states' centre up by up to 0.4 eV and the anion's p down by up to 0.6 in the five where those were compared, while another choice of orbitals often changes a share by 10 to 60% of itself."}, "notes": ["Our DFT code projects the states on free atoms' orbitals, made orthogonal by Löwdin's method, and our own script averages over energy, so counts and shares are approximate.", "A shell's centre is the mean energy of the middle 80% of its filled states, over all its element's atoms, and its marks are the means around their 10% and 90% points. Its count includes its share of the bonds, so a formally empty shell has one too.", "What a shell has below the lowest energy that is counted, as in the 2s bands of N, O and F, is left out, so its count can be short.", "Energies are from the valence-band top, and states are counted down to −12 eV, or −17 for Tl 6s and Ba 5p. A shell may have gaps between its marks, so its centre is a mean and needn't be a level. Weight in a distant band can pull a mark far out, and the centre too.", "The U lowers the filled states of the shell that it acts on and raises the empty ones, so these figures depend on its size.", "In reality the 5f states of Cm are much changed by spin–orbit coupling and by correlation, which are left out, so their figures are only a rough guide.", "The shares of the highest filled and the lowest empty state are means over any states that are degenerate with them. Those within 0.3 eV can differ, since a flatter band nearby can outweigh that state.", "The rest of the states lies in shells that aren't named, such as most elements' outer s, or in no orbital, as between the atoms. Most metals' empty p shells aren't projected on, so their neighbours' counts and shares take in part of that weight.", "The empty d shell of Ba is projected on for the shares, and not for the counts.", "The d shells of Ba and Cm are wide enough to take in part of the neighbours' states, so their weight in the filled states can be too high.", "These states are calculated without spin–orbit coupling, which would split Ba 5p and Tl 6p.", "The remaining notes are on the crystal's structure and ground state.", "Nearly all the compounds of Cm from which the hull is built are copies of like elements' compounds, so a missing competing phase is likelier than usual.", "The ground state's band edges weren't searched for again with spin–orbit coupling, so its gap with that may be too wide. The ground state's two gaps alone don't show whether spin–orbit coupling has inverted the bands.", "In our tests on ten oxides and oxychlorides of divalent Cu, the gap in r²SCAN with a U missed measured ones by 0.4 eV on average, and was from 1.0 too narrow to 0.4 too wide.", "With spin–orbit coupling a gap in r²SCAN+U is usually too narrow, unless the bands are inverted, so it needn't be nearer the real one than the gap without.", "r²SCAN+U can choose the wrong magnetic order, or give one to a crystal that really has none.", "Where Cu is beyond divalent, the gap and the moments can be false: r²SCAN with a U gave both to LaCuO₃, whose films are paramagnetic metals (Wang et al., arXiv:2504.07369, 2025)."], "caution": "The crystal's structure or ground state is in some doubt; see the notes after the results.", "values": {"filled_shells": {"Tl 6s": {"electrons_per_atom": 0.9, "centre_eV": -5.74, "lower_mark_eV": -6.3, "upper_mark_eV": -4.4}, "Tl 6p": {"electrons_per_atom": 0.8, "centre_eV": -2.92, "lower_mark_eV": -6.9, "upper_mark_eV": -1.8}, "Ba 5p": {"electrons_per_atom": 5.9, "centre_eV": -11.31, "lower_mark_eV": -11.7, "upper_mark_eV": -9.9}, "Cu 3d": {"electrons_per_atom": 9.2, "centre_eV": -4.4, "lower_mark_eV": -6.1, "upper_mark_eV": -2.2}, "Cm 6d": {"electrons_per_atom": 1.2, "centre_eV": -3.88, "lower_mark_eV": -6.3, "upper_mark_eV": -2.1}, "Cm 5f": {"electrons_per_atom": 7.1, "centre_eV": -1.29, "lower_mark_eV": -2.6, "upper_mark_eV": -0.5}, "O 2p": {"electrons_per_atom": 5.1, "centre_eV": -2.72, "lower_mark_eV": -5.7, "upper_mark_eV": -1.2}}, "shares_within_0.3_eV_of_the_valence_band_top_percent": {"Cm 5f": 56, "O 2p": 38, "Cu 3d": 2, "Ba 5d": 1, "the rest": 2}, "shares_within_0.3_eV_of_the_conduction_band_bottom_percent": {"Cu 3d": 64, "O 2p": 19, "Cm 5f": 2, "Cm 6d": 1, "the rest": 13}, "shares_of_the_highest_filled_state_percent": {"Cm 5f": 52, "O 2p": 46, "Ba 5d": 1, "the rest": 1}, "shares_of_the_lowest_empty_state_percent": {"Cu 3d": 66, "O 2p": 15, "Cm 5f": 2, "Cm 6d": 1, "the rest": 15}}, "structure": {"cell": {"a": 3.89, "b": 12.58, "c": 3.915}, "sites": [["Tl", "1a", 0, 0, 0], ["Ba", "2h", 0.5, 0.2061, 0.44], ["Cu", "2g", 0, 0.365, 0.9399], ["Cm", "1d", 0.5, 0.5, 0.4404], ["O", "1c", 0.5, 0, 0.3278], ["O", "2g", 0, 0.1658, 0.923], ["O", "2g", 0, 0.3799, 0.4399], ["O", "2h", 0.5, 0.3806, 0.9413]], "relaxed_in": "r²SCAN+U (U = 3 eV on Cu)", "starting_structure": "a guess, made by putting other elements into another crystal's structure, with its cell estimated from like compounds, by learned potentials and a fit to DFT's volumes"}, "ground_state": {"method": "r²SCAN+U", "program": "our DFT code", "energy_above_hull_meV_per_atom": 0, "magnetic_order": "antiferromagnetic"}, "notes_on_the_results": {"notes": ["The highest energy at which Ba 5p holds most of the states is −10.97 eV, with no empty range between that and the next filled states.", "The remaining notes are on the crystal's structure and ground state.", "The electrons with a U may settle in several states, and this is the lowest that a search found in this cell."]}, "run_times": {"this_property": ["Our DFT code, r²SCAN+U single point with density of states, 2 runs (26 atoms, 108 k-points, 500-point k-mesh for the density of states, spin-polarised): 7.4 to 8.9 min each on 16 vCPUs (Intel Xeon).", "Of these, the runs added for the analysis of the shells (methods run: r²SCAN+U) used 2.4 vCPU-hours.", "Of these, the runs added for the analysis of the band edges (methods run: r²SCAN+U) used 2.0 vCPU-hours.", "A calculation may also rest on runs that weren't added for it."]}}